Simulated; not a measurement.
{"formula": "Tl2NbBr2Cl4", "space_group": "C2/m", "property": "a calculation that gave no result", "of": {"calculation": "magnetocrystalline anisotropy", "settings": {"functional": "r2SCAN", "self-consistent": false}}, "method": {"name": "magnetocrystalline anisotropy, for the crystal as relaxed in r²SCAN+rVV10", "program": "dft"}, "notes": ["The remaining notes are on the crystal's structure and ground state.", "Without a U, the gap in r²SCAN+rVV10 of a compound with moments on an open d shell can be several times too narrow.", "r²SCAN+rVV10 can choose the wrong magnetic order, or give one to a crystal that really has none."], "structure": {"cell": {"a": 9.211, "b": 10.361, "c": 6.943, "beta": 130.82}, "sites": [["Tl", "4g", 0, 0.2641, 0], ["Nb", "2c", 0, 0, 0.5], ["Br", "4i", 0.2136, 0, 0.992], ["Cl", "4h", 0, 0.2357, 0.5], ["Cl", "4i", 0.2794, 0, 0.5491]], "relaxed_in": "r²SCAN+rVV10", "starting_structure": "a calculated one, made by putting other elements into a structure from the Materials Project or the Crystallography Open Database and relaxing it with the learned potential PET-OMat"}, "ground_state": {"method": "r²SCAN+rVV10", "program": "dft", "energy_above_hull_meV_per_atom": 0, "magnetic_order": "antiferromagnetic"}, "notes_on_the_results": {"notes": ["The anisotropy is not settled, since second variation couldn't be solved, and self-consistent runs alone aren't made for an order of so low a symmetry. The finest k-mesh has 30 points, with a smearing of 0.05 eV."]}, "run_times": {"this_calculation": ["r²SCAN single point with force-theorem magnetic anisotropy, stopped by an error (18 atoms, 30 k-points, spin-polarised): 69 s on 16 vCPUs (Intel Xeon).", "r²SCAN single point (18 atoms, 30 k-points, spin-polarised): 15 s on 16 vCPUs (Intel Xeon).", "pymatgen, Ewald sums of magnetic dipoles: 1 s on 4 vCPUs (AMD EPYC).", "Together these used 22 vCPU-minutes."]}}